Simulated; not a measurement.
{"step": "(CH3)3CN* → CH3C(CH2)(CH3)N* + H*", "covered_by": "Cl*, 8 in the cell, or 7.1 a nm²", "face": "Mo(110)", "about": "Part of a network of reactions for the thermal atomic layer deposition of Mo on itself. The slab was cut from the crystal at rev-vdW-DF2's lattice (a = 3.149 Å), and is 6.7 Å thick, with its lowest 50% of atoms held. In rev-vdW-DF2's tests of this slab with Cl, CO and an adatom, a finer k-mesh than the energies' moved an energy of adsorption by up to 0.03 eV (1.5%), a wider cell (where the site was the same) by 0.02 eV (0.8%), and more held layers by 0.02 eV (0.9%), where the percentages are of those energies' mean size. ", "method": "Plane-wave PAW DFT in our DFT code. rev-vdW-DF2 made the structures and vibrations, from starts that learned potentials proposed, and r²SCAN+rVV10, optB88-vdW and RPBE are single points on those structures. optB88-vdW is close kin to rev-vdW-DF2, so their agreement shows little. RPBE has no dispersion, so it binds large fragments too weakly, to the slab and to each other. A star marks what is adsorbed. Energies are electronic, with no zero-point energy unless they say so. PET-MAD ran with D3 dispersion. The slab is Mo64, with its lowest 32 atoms held, in a cell of 1.12 nm² by 25 Å, with a dipole correction. Its k-mesh is 2×2 shifted for structures and 3×3 for energies, which are extrapolated from a Gaussian smearing of 0.2 eV. Each energy had a search for lower electronic states. rev-vdW-DF2's also tested for a magnet, and the other methods have spin only where it found one. In a bond or a structure the slab's atoms are marked (s) and the layer's (l), and z is from the slab's highest atom under the layer alone. Atoms count as bonded within 1.22 times the sum of their covalent radii plus 0.1 Å, and hollows of different stacking aren't told apart. Wavenumbers are with the slab held still, so by the reduced mass the stretch of a bond to one of its atoms is too low, by up to about half where that atom is much the lighter. The layer is held still too, so the stretch of a heavy atom's bond to one of its light atoms can be several times too low. The layer's copies are spectators, and whatever the equation names is added to them. Every structure has that same count, which stay whole on the slab but are arranged anew, and its energy is taken against the layer alone, as its own search arranged it, which needn't be the lowest way. What is added can squeeze the spectators into the rest of a small cell, which can cost more than on a wide face at this coverage. Only a metal atom that is added, bare or in a complex, may bond to spectators, and not if one of its ligands is their like. Any other bond to one counts as another species, and so as another step. Whether such a layer would form, or last at a process's temperature, isn't tested here. Each reactant and product is at its lowest found, in a cell of its own with the whole layer.", "the_layer_alone_in_rev-vdW-DF2": {"copies_by_their_bonds": {"Cl to 3 Mo": 8}}, "search": "The learned potential PET-MAD began 18 scans and 40 guesses with the bonds half made, tried tops in 112 further arrangements of the spectators, and refined the lowest. DFT tried 3 of its lowest paths, and a lower one may exist. Moves between sites, of the spectators too, are taken to be faster than the step.", "known_errors": ["Against 15 barriers of small molecules on Ru, Rh, Ir and NiAl, derived from measurements (three are those of functionals that match molecular beams, one of them RPBE), the mean absolute error was 0.41 eV (46% of the mean size) in rev-vdW-DF2, 0.50 (55%) in r²SCAN+rVV10, 0.35 (39%) in optB88-vdW and 0.16 (18%) in RPBE. On average rev-vdW-DF2 put the 7 from the gas 0.56 eV (77%) too low, the 5 splittings on the surface 0.29 eV (31%) too low and the 3 recombinations 0.28 eV (22%) too high. In rev-vdW-DF2, 29 differences between them of over 0.2 eV (0.87 on average) were 58% off, and 86% had the right sign. So rev-vdW-DF2 missed our pass mark (0.2 eV and 25%, with differences under 50% off and 85% right in sign). RPBE met it. Trends between faces are barely tested. No measured case had a halogen, a precursor or a large ligand, or was on Mo or a silicide.", "That check is of clean faces. Among spectators only two values were checked, water's binding among O on Ru and CO's barrier to burning among O on Rh (with 0.44 of a layer, against the measured 0.5), and the mean absolute error was 0.18 eV (20% of the mean size) in rev-vdW-DF2, 0.33 (37%) in r²SCAN+rVV10, 0.18 (21%) in optB88-vdW and 0.27 (30%) in RPBE. These are too few for a pass.", "A lower arrangement may exist. A fragment that is no step's reactant has seldom had such a start.", "Of 161 random states and tops on covered faces, a search twice as long from another seed found one lower by over 0.1 eV for 29 (18%), by 1.12 eV at most, and only a higher one for 25. It found one for 1 of the 2 that had none.", "In 14 random cases with no spin in the narrower cells, VASP's r²SCAN+rVV10 gave the saddles' heights over their two ends within 0.008 eV of this program's on average (1.0% of their mean size), and 0.04 eV at worst."], "outcome": "The top is a saddle that was converged on DFT's forces, with a negative curvature along its mode. DFT relaxations from its two sides gave the structures before and after it. Those could stop at 0.05 eV/Å, so either may be a shelf and no true minimum.", "top_above_the_reactants_eV": {"covered": {"rev-vdW-DF2": 0.99, "r²SCAN+rVV10": 1.04, "optB88-vdW": 1.1, "RPBE": 1.11, "range": "0.12 eV, 11% of their mean size (0.11 eV without RPBE)"}, "clean": {"rev-vdW-DF2": 0.86, "r²SCAN+rVV10": 0.9, "optB88-vdW": 0.95, "RPBE": 1.01}}, "top_above_the_products_eV": {"covered": {"rev-vdW-DF2": 0.46, "r²SCAN+rVV10": 0.51, "optB88-vdW": 0.48, "RPBE": 0.42, "range": "0.09 eV, 19% of their mean size (0.05 eV without RPBE)"}, "clean": {"rev-vdW-DF2": 1.12, "r²SCAN+rVV10": 1.22, "optB88-vdW": 1.1, "RPBE": 1.02}}, "reaction_energy_eV": {"covered": {"rev-vdW-DF2": 0.53, "r²SCAN+rVV10": 0.52, "optB88-vdW": 0.62, "RPBE": 0.69, "range": "0.17 eV, 29% of their mean size (0.10 eV without RPBE)", "signs": "agree"}, "clean": {"rev-vdW-DF2": -0.26, "r²SCAN+rVV10": -0.32, "optB88-vdW": -0.15, "RPBE": -0.01}}, "rise_of_the_top_from_the_clean_face_eV": {"rev-vdW-DF2": 1.38, "r²SCAN+rVV10": 1.34, "optB88-vdW": 1.44, "RPBE": 2.02, "range": "0.68 eV, 44% of their mean size (0.10 eV without RPBE)", "signs": "agree"}, "rates": {"about": "By transition-state theory, at kT/h over the highest in free energy of the top and the two sides, with no tunnelling, diffusion or count of equivalent paths. Where two fragments meet, a constant is per site, and is to be multiplied by both coverages. The adsorbate's atoms vibrate harmonically on a rigid slab, with imaginary modes and those under 50 cm⁻¹ raised to that, which understates the entropy of what is loosely bound. They leave out the layer's own vibrations and the entropy of its arrangements.", "°C": [200, 300, 400], "forward": {"rev-vdW-DF2_zero_point_change_to_the_top_eV": -0.17, "rev-vdW-DF2_prefactor_over_the_top_at_300_°C_per_s": "2.6e+12", "log10_rate_constant_per_s": {"rev-vdW-DF2": [3.6, 5.2, 6.3], "r²SCAN+rVV10": [3.1, 4.8, 5.9], "optB88-vdW": [2.5, 4.3, 5.5], "RPBE": [2.4, 4.2, 5.4], "range": [1.2, 1.0, 0.9], "range_without_RPBE": [1.1, 0.9, 0.8]}}, "backward": {"rev-vdW-DF2_zero_point_change_to_the_top_eV": -0.04, "rev-vdW-DF2_prefactor_over_the_top_at_300_°C_per_s": "9.8e+12", "log10_rate_constant_per_s": {"rev-vdW-DF2": [8.5, 9.3, 9.9], "r²SCAN+rVV10": [7.9, 8.8, 9.5], "optB88-vdW": [8.3, 9.2, 9.8], "RPBE": [8.9, 9.7, 10.2], "range": [1.0, 0.9, 0.7], "range_without_RPBE": [0.6, 0.5, 0.4]}}}, "in_rev-vdW-DF2": {"apart": {"(CH3)3CN*": "N to 3 Mo", "CH3C(CH2)(CH3)N*": "C to 1 Mo; N to 3 Mo", "H*": "H to 3 Mo"}, "along_the_path": {"before": {"eV_against_the_top_on_the_structures_mesh": -1.01, "parting_C6–H8_Å": 1.1, "bonded": "N to 3 Mo"}, "top": {"eV_against_the_top_on_the_structures_mesh": 0.0, "parting_C6–H8_Å": 1.65, "bonded": "C to 1 Mo; H to 2 Mo; N to 3 Mo"}, "after": {"eV_against_the_top_on_the_structures_mesh": -0.23, "parting_C6–H8_Å": 2.34, "bonded": "C to 1 Mo; H to 3 Mo; N to 3 Mo"}}, "at_the_top": {"bonds_to_the_slab_Å": {"C6–Mo(s)": [2.35], "H8–Mo(s)": [1.83, 2.12], "N14–Mo(s)": [2.07, 2.08, 2.11]}, "own_bonds_Å": {"C1–C5": 1.53, "C5–C6": 1.53, "C5–C10": 1.53, "C5–N14": 1.51}, "bader_charge_e": -1.14, "bader_charges_e": {"C1": 0.02, "C5": 0.33, "C6": -0.22, "C10": 0.03, "N14": -1.17}, "work_function_eV": {"the_layer_alone": 4.63, "with_it": 4.33}, "wavenumbers_cm-1": "867i 100 142 170 237 256 310 321 375 384 430 497 526 553 621 709 792 878 907 939 971 1005 1050 1117 1186 1207 1340 1358 1381 1421 1429 1441 1453 1564 2940 2945 2954 3006 3013 3019 3029 3045", "to_the_nearest_spectators_Å": ["H3–Cl(l) 2.62", "H2–Cl(l) 2.67", "H11–Cl(l) 2.72"], "structure_Å": "C1 0.00 0.00 3.33; H2 -0.97 -0.32 3.72; H3 0.37 -0.77 2.64; H4 0.70 0.07 4.18; C5 -0.11 1.37 2.66; C6 1.25 2.00 2.34; H7 2.09 1.52 2.86; H8 2.06 1.40 1.04; H9 1.28 3.08 2.51; C10 -0.88 2.29 3.61; H11 -0.96 3.31 3.21; H12 -1.88 1.90 3.83; H13 -0.31 2.35 4.56; N14 -0.71 1.27 1.28; Mo(s) 0.74 2.21 0.06; Mo(s) 3.50 2.31 -0.22; Mo(s) -1.03 -0.32 -0.02; Mo(s) -1.99 2.24 -0.05; Cl(l) 2.83 -1.21 1.85; Cl(l) -2.55 -1.36 1.83; Cl(l) -1.13 5.64 1.81"}}, "run_times": ["a search for a fragment's layers with the learned potential PET-MAD (80 atoms): 1,005 s on 16 vCPUs (AMD EPYC).", "anneals by molecular dynamics, and relaxations with a learned potential, and not DFT (72 atoms): 96 s on one shared H100.", "relaxations with a learned potential, and not DFT (72 atoms): 3 s on one shared H100.", "rev-vdW-DF2 relaxation of a slab in our DFT code, 5 runs (72 atoms): 44 to 77 s each on 16 vCPUs (AMD EPYC, Intel Xeon).", "rev-vdW-DF2 single point on a slab in our DFT code, with a search for lower electronic states, 4 runs (72 to 86 atoms): 41 to 556 s each on 16 vCPUs (AMD EPYC, Intel Xeon).", "a search for a fragment's poses with the learned potential PET-MAD (78 atoms): 202 s on 16 vCPUs (AMD EPYC).", "a search for a step's saddles with the learned potential PET-MAD, 2 runs (78 to 86 atoms): 513 to 1,561 s each on 16 vCPUs (AMD EPYC, Intel Xeon).", "a search for a fragment's poses among spectators with the learned potential PET-MAD (86 atoms): 303 s on 16 vCPUs (AMD EPYC).", "rev-vdW-DF2 search for a saddle and its ends in our DFT code, with the learned potential PET-MAD choosing the steps (86 atoms): 3,095 s on 16 vCPUs (Intel Xeon).", "r²SCAN+rVV10 single point on a slab in our DFT code, with a search for lower electronic states, 2 runs (72 to 86 atoms): 286 to 412 s each on 16 vCPUs (Intel Xeon).", "optB88-vdW single point on a slab in our DFT code, with a search for lower electronic states, 2 runs (72 to 86 atoms): 123 to 132 s each on 16 vCPUs (Intel Xeon).", "RPBE single point on a slab in our DFT code, with a search for lower electronic states, 2 runs (72 to 86 atoms): 35 to 135 s each on 16 vCPUs (AMD EPYC).", "rev-vdW-DF2 force constants of an adsorbate by finite differences in our DFT code, 3 runs (86 atoms): 928 to 1,458 s each on 16 vCPUs (AMD EPYC, Intel Xeon)."]}